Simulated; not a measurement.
{"material": "amorphous Ge₁₅Se₄₅Te₄₀", "nominal_atomic_percent": {"Ge": 15.0, "Se": 45.0, "Te": 40.0}, "how_its_cells_were_made": "A learned potential (a NEP) cooled 6 melts of about 100 atoms (starting temperature 1200 K) at 0.7 K/ps, under 0.3 GPa, and another, PET-MAD, annealed them. VASP, in r²SCAN+rVV10 without spin, then relaxed each glass's atoms and volume at 0 K. The melts were cooled under a load, which was chosen to bring six trial glasses near their measured densities. So fast a quench leaves more disorder than a real glass has, and the composition may really crystallise or unmix.", "cell": "Number 1 of 6. One cell's values scatter about the glass's.", "atoms_in_the_cell": {"Ge": 15, "Se": 45, "Te": 40}, "structure": {"method": "A learned potential's quench, last relaxed in r²SCAN+rVV10 by our DFT code.", "cubic_cell_side_angstrom": 14.929, "positions_angstrom": {"Ge": [[2.82, 9.3, 4.6], [4.14, 11.53, 2.94], [13.16, 5.32, 4.3], [11.56, 11.13, 4.86], [5.52, 12.8, 14.89], [0.99, 2.93, 3.9], [5.05, 9.13, 7.78], [13.04, 13.6, 2.92], [7.38, 2.47, 9.25], [8.46, 14.5, 9.49], [10.54, 7.69, 4.31], [0.17, 4.09, 7.11], [9.9, 4.01, 11.47], [6.28, 7.91, 11.08], [6.46, 10.34, 13.41]], "Se": [[3.38, 12.04, 0.72], [4.7, 2.34, 12.49], [2.36, 11.63, 4.49], [9.7, 5.55, 13.25], [9.28, 11.78, 4.61], [0.01, 14.19, 4.26], [9.53, 1.59, 8.71], [14.18, 6.13, 6.35], [14.59, 2.24, 5.76], [12.86, 12.55, 6.3], [5.95, 0.1, 0.66], [5.55, 12.38, 12.55], [2.99, 8.41, 6.83], [12.89, 7.92, 9.19], [7.1, 6.39, 9.43], [8.95, 13.17, 7.6], [14.07, 3.31, 9.09], [8.02, 9.3, 12.0], [6.3, 3.68, 7.59], [7.25, 11.25, 0.55], [2.87, 4.18, 4.49], [7.53, 3.73, 11.3], [9.09, 13.56, 11.57], [6.59, 5.73, 2.47], [8.81, 8.84, 3.12], [11.29, 14.82, 3.96], [12.74, 11.22, 2.81], [11.1, 2.02, 11.96], [5.94, 12.98, 3.41], [7.03, 7.79, 7.52], [10.73, 4.77, 9.35], [13.31, 14.22, 0.65], [4.5, 9.03, 13.78], [4.75, 9.22, 3.21], [11.38, 3.85, 4.85], [11.12, 10.86, 9.59], [6.24, 0.41, 9.69], [4.54, 9.23, 10.09], [11.45, 9.07, 6.02], [14.54, 4.4, 2.61], [7.26, 0.44, 5.68], [12.37, 7.08, 2.93], [14.27, 0.05, 10.96], [5.98, 11.03, 6.72], [0.93, 8.05, 3.88]], "Te": [[0.91, 9.27, 12.55], [1.49, 0.67, 2.72], [14.04, 5.63, 11.54], [1.35, 6.73, 10.23], [7.73, 2.78, 4.83], [14.66, 12.72, 9.22], [3.57, 13.13, 8.08], [6.79, 3.7, 0.91], [2.15, 12.05, 10.29], [10.31, 1.63, 14.38], [9.45, 13.56, 2.78], [11.91, 5.16, 14.4], [5.21, 6.68, 13.12], [11.1, 9.05, 0.04], [8.2, 10.81, 8.11], [2.87, 4.4, 7.17], [12.68, 1.75, 0.85], [1.28, 8.08, 1.36], [1.01, 1.75, 10.12], [9.72, 5.61, 5.66], [6.8, 1.18, 13.46], [14.93, 2.66, 12.88], [13.19, 7.55, 13.57], [3.56, 6.46, 1.41], [4.85, 14.82, 5.06], [14.74, 11.35, 14.12], [3.05, 4.59, 10.23], [8.29, 7.24, 1.24], [12.0, 11.27, 13.64], [14.66, 10.83, 6.99], [11.42, 13.15, 10.63], [4.08, 1.79, 7.54], [3.29, 0.26, 12.01], [8.96, 2.67, 2.31], [13.13, 9.75, 11.02], [1.61, 0.69, 14.14], [2.94, 3.77, 0.84], [1.68, 0.13, 7.39], [1.08, 4.97, 13.99], [10.42, 7.27, 9.52]]}}, "density": {"method": "The volume that VASP's r²SCAN+rVV10 gave after the learned potential's quench.", "known_error": "It was about 4% under the measured density in 32 chalcogenide glasses and films.", "g_per_cm3": 4.86}, "thermal_conductivity": {"method": "Calculated by the harmonic theory of Allen and Feldman, in r²SCAN+rVV10 without spin, by our plane-wave PAW DFT code. That relaxed the cell's atoms again at its volume, to 0.003 eV/Å, and found its force constants by perturbation theory, at 300 eV and Γ. They were interpolated to 4×4×4 wavevectors. The long-ranged forces of the Born charges are left out in this cell, where the filled and empty levels at that k-point, which may be a defect's, lie within 0.5 eV, and the levels there are smeared by 0.05 eV. A mode's diffusivity sums its couplings to the others by the heat flux, and we gave that sum's delta function a Gaussian's standard deviation of 0.31 meV, which is four spacings of the lower half of the modes. The modes have Bose–Einstein statistics, and the structure is frozen at every temperature. Anharmonicity, the long free paths of sound waves, any electrons' heat and a film's interfaces are left out.", "known_error": "It usually reads low, and it failed its check on changes. For about 35 chalcogenide glasses and films at room temperature, it gave a median of about 0.75 of the measured value, and 0.6 to 1.15 for eight in ten. Most bulk selenides read about 0.7, as did Ge₂Sb₂Te₅, the best-measured film, while one laboratory's films and two Te-rich glasses mostly read high. It followed the changes among bulk Ge–Ga–Se glasses, but among like tellurides it did worse than assuming none. Other temperatures are unchecked, and many such glasses soften or crystallise below 600 K.", "cautions": ["Some of these results are doubtful; see the notes after them."], "at_300_k_w_per_m_k": 0.123, "along_x_y_and_z_at_300_k_w_per_m_k": [0.11, 0.135, 0.123], "by_temperature_w_per_m_k": {"100 K": 0.116, "150 K": 0.12, "200 K": 0.121, "250 K": 0.122, "300 K": 0.123, "400 K": 0.123, "500 K": 0.123, "600 K": 0.123}, "notes_on_the_results": {"cautions": ["In this cell, some interpolated modes away from Γ are imaginary, and are left out."]}}, "run_times": ["r²SCAN+rVV10 relaxation, perturbation theory and Allen–Feldman sums in our DFT code (100 atoms): 3,710 s on 16 vCPUs (AMD EPYC)."]}